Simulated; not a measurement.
{"formula": "SmScO3", "space_group": "Pnma", "property": "infrared spectrum", "method": {"name": "r²SCAN, from the harmonic vibrations at Γ and the Born charges", "program": "our DFT code", "known_error": "In our tests of r²SCAN on 200 measured infrared and Raman lines of 41 crystals, half of the frequencies were within 1.6% and nine in ten within 7%, soft ones worst, but no intensity was compared with a measurement; none of those tests used our PAW files with 4f in the core."}, "notes": ["By symmetry, the optical modes are 7Ag + 5B1g + 7B2g + 5B3g, seen in Raman spectra alone; 9B1u + 7B2u + 9B3u, seen in infrared spectra alone; and 8Au, seen in neither.", "Only a few kinds of bond are examined in naming a mode's motion, so it may also stretch others.", "The lines are at their harmonic, transverse frequencies. Stability away from Γ wasn't calculated. Intensities are areas, averaged over directions and for a mole of the formula as it's written. A relative one has the largest as 100, and is null where symmetry forbids the line. Brackets give the direction of the field that is absorbed. Only the main shares of the kinetic energy are given.", "The remaining notes are on the crystal's structure and ground state.", "Sm is calculated as trivalent, with its 4f electrons held in the core, so their moment and levels are left out. Its PAW file is pslibrary's, regenerated with an added f projector that was set by agreement with VASP.", "Sm's empty 4f level may really lie below the conduction band, and narrow the gap.", "The gap in r²SCAN is usually too narrow, unless a real 4f level lies inside it."], "caution": "The crystal's structure or ground state is in some doubt; see the notes after the results.", "values": {"infrared_active_lines": 25, "strongest_line_cm-1": 339, "its_intensity_km_per_mol": 745, "total_intensity_km_per_mol": 5259, "highest_polar_longitudinal_frequency_cm-1": 676, "lines": [{"frequency_cm-1": 88, "symmetry": "Au", "relative_intensity": null, "raman_active": false, "kinetic_energy": "Sm 78%, O 16%"}, {"frequency_cm-1": 102, "symmetry": "B3u (∥ a)", "relative_intensity": 1, "raman_active": false, "kinetic_energy": "Sm 82%"}, {"frequency_cm-1": 114, "symmetry": "B1u (∥ c)", "relative_intensity": 1, "raman_active": false, "kinetic_energy": "Sm 84%"}, {"frequency_cm-1": 114, "symmetry": "Ag", "relative_intensity": null, "raman_active": true, "kinetic_energy": "Sm 98%"}, {"frequency_cm-1": 116, "symmetry": "B2g", "relative_intensity": null, "raman_active": true, "kinetic_energy": "Sm 97%"}, {"frequency_cm-1": 117, "symmetry": "B3g", "relative_intensity": null, "raman_active": true, "kinetic_energy": "Sm 91%"}, {"frequency_cm-1": 129, "symmetry": "Ag", "relative_intensity": null, "raman_active": true, "kinetic_energy": "Sm 78%, O 22%"}, {"frequency_cm-1": 129, "symmetry": "B1g", "relative_intensity": null, "raman_active": true, "kinetic_energy": "Sm 76%, O 24%"}, {"frequency_cm-1": 139, "symmetry": "B2u (∥ b)", "relative_intensity": 39, "raman_active": false, "kinetic_energy": "O 67%, Sm 21%"}, {"frequency_cm-1": 159, "symmetry": "B2g", "relative_intensity": null, "raman_active": true, "kinetic_energy": "Sm 98%"}, {"frequency_cm-1": 163, "symmetry": "Au", "relative_intensity": null, "raman_active": false, "kinetic_energy": "O 53%, Sc 28%, Sm 19%"}, {"frequency_cm-1": 170, "symmetry": "B1u (∥ c)", "relative_intensity": 51, "raman_active": false, "kinetic_energy": "O 55%, Sm 29%, Sc 16%"}, {"frequency_cm-1": 191, "symmetry": "B2u (∥ b)", "relative_intensity": 0, "raman_active": false, "kinetic_energy": "Sc 78%"}, {"frequency_cm-1": 199, "symmetry": "B3u (∥ a)", "relative_intensity": 36, "raman_active": false, "kinetic_energy": "O 41%, Sm 34%, Sc 25%"}, {"frequency_cm-1": 216, "symmetry": "B1g", "relative_intensity": null, "raman_active": true, "kinetic_energy": "O 84%, Sm 16%"}, {"frequency_cm-1": 229, "symmetry": "Au", "relative_intensity": null, "raman_active": false, "kinetic_energy": "Sc 87%"}, {"frequency_cm-1": 241, "symmetry": "B3u (∥ a)", "relative_intensity": 14, "raman_active": false, "kinetic_energy": "Sc 54%, O 42%"}, {"frequency_cm-1": 243, "symmetry": "Ag", "relative_intensity": null, "raman_active": true, "kinetic_energy": "O 78%, Sm 22%"}, {"frequency_cm-1": 251, "symmetry": "Au", "relative_intensity": null, "raman_active": false, "kinetic_energy": "Sc 57%, O 43%"}, {"frequency_cm-1": 284, "symmetry": "B1u (∥ c)", "relative_intensity": 57, "raman_active": false, "kinetic_energy": "Sc 63%, O 33%"}, {"frequency_cm-1": 287, "symmetry": "B3u (∥ a)", "relative_intensity": 29, "raman_active": false, "kinetic_energy": "O 81%, Sc 16%"}, {"frequency_cm-1": 291, "symmetry": "B2g", "relative_intensity": null, "raman_active": true, "kinetic_energy": "O 98%"}, {"frequency_cm-1": 293, "symmetry": "B2u (∥ b)", "relative_intensity": 62, "raman_active": false, "kinetic_energy": "Sc 75%, O 23%"}, {"frequency_cm-1": 297, "symmetry": "B3g", "relative_intensity": null, "raman_active": true, "kinetic_energy": "O 91%"}, {"frequency_cm-1": 299, "symmetry": "B1u (∥ c)", "relative_intensity": 2, "raman_active": false, "kinetic_energy": "Sc 46%, O 45%"}, {"frequency_cm-1": 319, "symmetry": "Ag", "relative_intensity": null, "raman_active": true, "kinetic_energy": "O 100%"}, {"frequency_cm-1": 331, "symmetry": "Au", "relative_intensity": null, "raman_active": false, "kinetic_energy": "O 58%, Sc 42%"}, {"frequency_cm-1": 332, "symmetry": "B1u (∥ c)", "relative_intensity": 11, "raman_active": false, "kinetic_energy": "O 68%, Sc 30%"}, {"frequency_cm-1": 339, "symmetry": "B3u (∥ a)", "relative_intensity": 100, "raman_active": false, "kinetic_energy": "Sc 59%, O 41%"}, {"frequency_cm-1": 341, "symmetry": "B2u (∥ b)", "relative_intensity": 31, "raman_active": false, "kinetic_energy": "O 59%, Sc 35%"}, {"frequency_cm-1": 347, "symmetry": "B2g", "relative_intensity": null, "raman_active": true, "kinetic_energy": "O 99%"}, {"frequency_cm-1": 361, "symmetry": "B3u (∥ a)", "relative_intensity": 12, "raman_active": false, "kinetic_energy": "O 47%, Sc 41%"}, {"frequency_cm-1": 371, "symmetry": "B1g", "relative_intensity": null, "raman_active": true, "kinetic_energy": "O 95%"}, {"frequency_cm-1": 374, "symmetry": "B2u (∥ b)", "relative_intensity": 56, "raman_active": false, "kinetic_energy": "Sc 72%, O 28%", "motion": "stretches Sc–O"}, {"frequency_cm-1": 375, "symmetry": "Au", "relative_intensity": null, "raman_active": false, "kinetic_energy": "Sc 68%, O 31%", "motion": "stretches Sc–O"}, {"frequency_cm-1": 379, "symmetry": "B1u (∥ c)", "relative_intensity": 73, "raman_active": false, "kinetic_energy": "Sc 56%, O 38%", "motion": "stretches Sc–O"}, {"frequency_cm-1": 409, "symmetry": "Ag", "relative_intensity": null, "raman_active": true, "kinetic_energy": "O 99%"}, {"frequency_cm-1": 414, "symmetry": "B1u (∥ c)", "relative_intensity": 32, "raman_active": false, "kinetic_energy": "Sc 52%, O 46%", "motion": "stretches Sc–O"}, {"frequency_cm-1": 431, "symmetry": "B3u (∥ a)", "relative_intensity": 29, "raman_active": false, "kinetic_energy": "O 59%, Sc 38%", "motion": "stretches Sc–O"}, {"frequency_cm-1": 443, "symmetry": "B3g", "relative_intensity": null, "raman_active": true, "kinetic_energy": "O 100%"}, {"frequency_cm-1": 445, "symmetry": "Au", "relative_intensity": null, "raman_active": false, "kinetic_energy": "O 91%", "motion": "stretches Sc–O"}, {"frequency_cm-1": 448, "symmetry": "Ag", "relative_intensity": null, "raman_active": true, "kinetic_energy": "O 100%"}, {"frequency_cm-1": 454, "symmetry": "B2g", "relative_intensity": null, "raman_active": true, "kinetic_energy": "O 99%"}, {"frequency_cm-1": 465, "symmetry": "B2u (∥ b)", "relative_intensity": 0, "raman_active": false, "kinetic_energy": "O 95%", "motion": "stretches Sc–O"}, {"frequency_cm-1": 473, "symmetry": "B3g", "relative_intensity": null, "raman_active": true, "kinetic_energy": "O 100%", "motion": "stretches Sc–O"}, {"frequency_cm-1": 479, "symmetry": "B2u (∥ b)", "relative_intensity": 27, "raman_active": false, "kinetic_energy": "O 95%", "motion": "stretches Sc–O"}, {"frequency_cm-1": 483, "symmetry": "B1g", "relative_intensity": null, "raman_active": true, "kinetic_energy": "O 100%", "motion": "stretches Sc–O"}, {"frequency_cm-1": 483, "symmetry": "B1u (∥ c)", "relative_intensity": 0, "raman_active": false, "kinetic_energy": "O 97%"}, {"frequency_cm-1": 488, "symmetry": "B3u (∥ a)", "relative_intensity": 23, "raman_active": false, "kinetic_energy": "O 96%", "motion": "stretches Sc–O"}, {"frequency_cm-1": 494, "symmetry": "Au", "relative_intensity": null, "raman_active": false, "kinetic_energy": "O 96%", "motion": "stretches Sc–O"}, {"frequency_cm-1": 495, "symmetry": "Ag", "relative_intensity": null, "raman_active": true, "kinetic_energy": "O 100%", "motion": "stretches Sc–O"}, {"frequency_cm-1": 525, "symmetry": "B2g", "relative_intensity": null, "raman_active": true, "kinetic_energy": "O 100%"}, {"frequency_cm-1": 526, "symmetry": "B1u (∥ c)", "relative_intensity": 18, "raman_active": false, "kinetic_energy": "O 95%", "motion": "stretches Sc–O"}, {"frequency_cm-1": 551, "symmetry": "B3u (∥ a)", "relative_intensity": 3, "raman_active": false, "kinetic_energy": "O 69%, Sc 30%"}, {"frequency_cm-1": 613, "symmetry": "B1g", "relative_intensity": null, "raman_active": true, "kinetic_energy": "O 97%", "motion": "stretches Sc–O"}, {"frequency_cm-1": 656, "symmetry": "B2g", "relative_intensity": null, "raman_active": true, "kinetic_energy": "O 100%", "motion": "stretches Sc–O"}, {"frequency_cm-1": 667, "symmetry": "B3g", "relative_intensity": null, "raman_active": true, "kinetic_energy": "O 100%", "motion": "stretches Sc–O"}]}, "structure": {"cell": {"a": 5.774, "b": 7.966, "c": 5.513}, "sites": [["Sm", "4c", 0.0603, 0.25, 0.4825], ["Sc", "4a", 0, 0, 0], ["O", "4c", 0.4542, 0.25, 0.6167], ["O", "8d", 0.1971, 0.5612, 0.6952]], "relaxed_in": "r²SCAN", "starting_structure": "a measured one from the Crystallography Open Database"}, "measured": ["The measured highest Raman-active phonon that isn't an LO mode is 665 cm⁻¹, at room temperature, by Raman scattering, on a single crystal (Chaix-Pluchery and Kreisel, arXiv:1005.4291, 2010).", "A measured frequency includes anharmonicity, which a harmonic one leaves out, and a mode that the measurement doesn't see can lie higher."], "ground_state": {"method": "r²SCAN", "program": "our DFT code", "energy_above_hull_meV_per_atom": 0, "magnetic_order_without_4f_moments": "none"}, "notes_on_the_results": {"notes": ["The Born charges, as means over directions and each element's atoms, are 3.91 for Sm, 3.99 for Sc and −2.63 for O. A line's dipole needn't follow from the mean Born charges, since their principal values run from −3.27 to −1.97 for O.", "The remaining notes are on the crystal's structure and ground state.", "Learned potentials relaxed some other structures of this formula and put them higher, and DFT didn't calculate them, so one may still be lower."]}, "run_times": {"this_property": ["Our DFT code, r²SCAN DFPT Γ-point phonons, permittivity and Born charges with their ground state (20 atoms, 36 k-points, 144-point k-mesh for the field's response in a reduced basis): 21 min on 4 vCPUs (Intel Xeon 6975P-C)."]}}